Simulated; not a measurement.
{"formula": "Mn2Co4GaAl", "space_group": "P4/mmm", "property": "plasma frequency and Fermi velocity", "method": {"name": "r²SCAN", "program": "The DFT code and BoltzTraP2 26.3.1", "known_error": "In our tests on 28 metals, its plasma frequencies missed the measured ones by 13% in the median and were mostly too high, most of all in the magnets Fe and FeSn, at 1.7 and 2.6 times the measured."}, "notes": ["BoltzTraP2 interpolated the bands from 1305 irreducible k-points. The sums over the Fermi surface are at 300 K, without spin–orbit coupling. The plasma frequency is Drude's, unscreened. All electrons are taken to have one mean free path λ, which isn't calculated. Correlations that make electrons heavier are left out.", "These are the figures of the magnetic order that is given, and can change much with that order.", "The remaining notes are on the crystal's structure and ground state.", "r²SCAN puts the magnetic metals Cr, Fe and Co too low in energy beside many of their compounds, so one that has been made can seem unstable, most of all where that element is among its competing phases.", "r²SCAN can give a metal moments that are too large, or that the real one lacks, and can choose the wrong order."], "structure": {"cell": {"a": 4.008, "c": 5.673}, "sites": [["Mn", "1a", 0, 0, 0], ["Mn", "1d", 0.5, 0.5, 0.5], ["Co", "4i", 0, 0.5, 0.2487], ["Ga", "1b", 0, 0, 0.5], ["Al", "1c", 0.5, 0.5, 0]], "relaxed_in": "r²SCAN", "starting_structure": "a calculated one from the Open Quantum Materials Database"}, "values": {"plasma_frequency_eV": 2.73, "rms_fermi_velocity_1e5_m_per_s": 2.61, "resistivity_times_mean_free_path_1e-16_ohm_m2": 19.3, "lowest_plasma_frequency_eV": 2.71, "highest_plasma_frequency_eV": 2.77, "resistivity_times_mean_free_path_along_best_axis_1e-16_ohm_m2": 19.1, "resistivity_times_mean_free_path_along_worst_axis_1e-16_ohm_m2": 19.5, "spin_polarisation_of_current_percent": 42}, "ground_state": {"method": "r²SCAN", "program": "dft", "energy_above_hull_meV_per_atom": 7, "magnetic_order": "ferromagnetic"}, "notes_on_the_results": {"notes": ["The plasma frequency is 2.71 eV in the ab plane and 2.77 along c, with a root mean square of 2.73.", "The resistivity times λ is 19.5 × 10⁻¹⁶ Ω m² in the ab plane and 19.1 along c, with a harmonic mean of 19.3.", "The mean plasma frequency is 2.30 eV for the majority spin and 1.47 eV for the minority spin, which add in squares. In these sums the two spins have 0.29 and 0.19 states per eV and atom, with root-mean-square velocities of 2.82 and 2.25 × 10⁵ m/s. With one relaxation time, the current's spin polarisation is 42%, in favour of the majority spin."]}, "run_times": {"this_property": ["r²SCAN single point with band energies, 9 runs (8 atoms, 864 k-points, spin-polarised): from 12 s (bands at 90 k-points) to 23 s (bands at 320 k-points) on 16 vCPUs (AMD EPYC), summing to 2.7 min.", "BoltzTraP2, band interpolation and Boltzmann transport, 4 runs (8 atoms, 14 bands): from 11 s (205 irreducible k-points) to 23 s (1,305 irreducible k-points) on 4 vCPUs (AMD EPYC), summing to 61 s.", "Together these used 47 vCPU-minutes."]}}